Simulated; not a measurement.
{"formula": "Sr4Nb3O10(PO4)", "space_group": "P1", "property": "spin–orbit splittings at the band edges", "method": {"name": "r²SCAN with spin–orbit coupling", "program": "dft", "known_error": "In our tests on 11 semiconductors with no atom heavier than tellurium, r²SCAN's split-off energies were typically 5% under the measured ones (in Carrier and Wei, arXiv:cond-mat/0403409), while its gaps are usually too narrow, and its spin splittings have had only one test against measurement (Sakano et al., arXiv:1205.3005)."}, "notes": ["The bands, and so the gap, were made self-consistent with spin–orbit coupling, with no atom moved.", "Coordinates of k are in the reciprocal axes of the conventional cell.", "The remaining notes are on the crystal's structure and ground state.", "The gap in r²SCAN is typically 20 to 30% too narrow, by our tests."], "caution": "The crystal's structure or ground state is in some doubt; see the notes after the results.", "structure": {"cell": {"a": 4.077, "b": 5.676, "c": 13.173, "alpha": 95.18, "beta": 97.87, "gamma": 90.85}, "sites": [["Sr", "1a", 0, 0, 0], ["Sr", "1a", 0.1244, 0.5549, 0.2396], ["Sr", "1a", 0.2796, 0.0986, 0.5546], ["Sr", "1a", 0.8257, 0.6454, 0.7341], ["Nb", "1a", 0.5156, 0.4924, 0.0153], ["Nb", "1a", 0.6072, 0.0443, 0.2371], ["Nb", "1a", 0.7545, 0.5876, 0.4595], ["P", "1a", 0.2826, 0.1394, 0.7929], ["O", "1a", 0.0473, 0.4723, 0.027], ["O", "1a", 0.1327, 1.0246, 0.2225], ["O", "1a", 0.2208, 0.5829, 0.4386], ["O", "1a", 0.3169, 0.3544, 0.7314], ["O", "1a", 0.3653, 0.9165, 0.7265], ["O", "1a", 0.5304, 0.6982, 0.9186], ["O", "1a", 0.4671, 0.1961, 0.9069], ["O", "1a", 0.5918, 0.7194, 0.1339], ["O", "1a", 0.593, 0.2043, 0.1085], ["O", "1a", 0.6811, 0.8183, 0.3365], ["O", "1a", 0.6673, 0.3319, 0.32], ["O", "1a", 0.7776, 0.8385, 0.5576], ["O", "1a", 0.769, 0.3538, 0.5476], ["O", "1a", 0.9335, 0.0895, 0.814]], "relaxed_in": "r²SCAN", "starting_structure": "a calculated one from the Materials Project"}, "values": {"r²SCAN_gap_without_the_coupling_eV": 2.51, "r²SCAN_gap_with_the_coupling_eV": 2.5, "valence_top_at": "near k = (0.5, 0, −0.42)", "conduction_bottom_at": "near k = (0, 0.04, −0.04)", "valence_spin_splitting_meV": 0, "valence_spin_splitting_coefficient_α_eV_Å": "under 0.05", "conduction_spin_splitting_meV": 3, "conduction_spin_splitting_coefficient_α_eV_Å": 0.08}, "ground_state": {"method": "r²SCAN", "program": "dft", "energy_above_hull_meV_per_atom": 63, "magnetic_order": "none"}, "notes_on_the_results": {"notes": ["Without the coupling, neither edge is a threefold level that lies clear of the other bands, so no split-off energy is given.", "Spins at the valence edge: the band's two branches lie within 1 meV of each other. Near the zone-boundary point k = (0.5, 0, −0.5) they have no splitting that is linear in k, or one with a coefficient under 0.05 eV Å.", "Spins at the conduction edge: the band's two branches lie 3.2 meV apart. The edge lies 0.049 Å⁻¹ from Γ, where time reversal makes them meet, and under 1 meV lower than the band there. Near Γ they part by 2αk, with a linear coefficient α of 0.08 eV Å roughly along [1 0 0], under 0.05 roughly along [0 1 0], and next to nothing at right angles to both. The edge was found in a direction in which α is under 0.05 eV Å. The spins mix Rashba's pattern with Dresselhaus's. Their component along any one axis makes up at most 83% of their squared length, with each direction of k weighted by its splitting squared. Rashba's pattern makes up 61% of the spins' squared length, with the same weights.", "The remaining notes are on the crystal's structure and ground state.", "The crystal's relaxation moved far from the starting structure."]}, "run_times": {"this_property": ["r²SCAN+SOC single point with band energies (22 atoms, 36 k-points, with a search for the band edges over many further k-points): 96 s on 16 vCPUs (AMD EPYC)."]}}